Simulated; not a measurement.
{"formula": "Ti2RuZn", "space_group": "P4/mmm", "property": "relaxed structure and formation energy", "method": {"name": "r²SCAN", "program": "dft", "known_error": "On alloys and other crystals with few anions or none in our tests, it missed measured formation enthalpies by 0.05 eV per atom and volumes by 1.5% on average. Its competing phases and elements may have used any of our builds. Put on one zero, their energies agreed within 0.13 meV per atom in nine of ten, but about one magnetic run in fifty ended in another state."}, "notes": ["A learned potential took the relaxation's first steps, and DFT finished it. No distortion of lower symmetry was looked for, except any that an order of spins or orbitals brings, so the crystal may be unstable against one.", "The hull is built from a list of measured and predicted phases of these elements, in the same method. Most of those were relaxed by a learned potential and then loosely by DFT, which in a few left the potential's cell as it was.", "In our tests the cohesive energies of 22 transition metals missed by 0.4 eV per atom on average, and a compound carries its elements' errors in proportion.", "The states at the Fermi level are averaged over about 0.1 eV.", "The formation energy is relative to ω-Ti (lower in r²SCAN than its usual form), hcp Ru and hcp Zn."], "structure": {"cell": {"a": 4.378, "c": 3.091}, "sites": [["Ti", "2e", 0, 0.5, 0.5], ["Ru", "1a", 0, 0, 0], ["Zn", "1c", 0.5, 0.5, 0]], "relaxed_in": "r²SCAN", "before_relaxation": {"source": "a calculated one from the Alexandria database", "space_group": "P4/mmm", "cell": {"a": 4.413, "c": 3.095}, "sites": [["Ti", "2e", 0, 0.5, 0.5], ["Ru", "1a", 0, 0, 0], ["Zn", "1c", 0.5, 0.5, 0]]}}, "values": {"formation_energy_eV_per_atom": -0.479, "energy_above_hull_meV_per_atom": 71, "cohesive_energy_eV_per_atom": 4.76, "band_gap_eV": 0.0, "states_at_fermi_level_per_eV_per_atom": 0.34, "unenhanced_sommerfeld_coefficient_mJ_per_K2_per_mol_of_atoms": 0.81, "density_g_per_cm3": 7.35, "volume_Å3_per_atom": 14.81, "magnetic_order": "none", "dimensions_of_bonding": 3, "is_polar": false, "nearest_neighbours_Å": {"Ti–Ru": 2.68, "Ti–Zn": 2.68}, "neighbours": {"Ti": "4 Ru at 2.68 Å, 4 Zn at 2.68 Å and 6 Ti (2 at 3.09 and 4 at 3.10 Å)", "Ru": "8 Ti at 2.68 Å, 2 Ru at 3.09 Å and 4 Zn at 3.10 Å", "Zn": "8 Ti at 2.68 Å, 2 Zn at 3.09 Å and 4 Ru at 3.10 Å"}, "lowest_mixture_of_other_formulas": [{"formula": "TiRu", "space_group": "Pm-3m", "share_of_atoms": 0.5, "formation_energy_eV_per_atom": -0.839, "structure_is_from": "the Materials Project"}, {"formula": "TiZn", "space_group": "P4/mmm", "share_of_atoms": 0.5, "formation_energy_eV_per_atom": -0.263, "structure_is_by_analogy": true}], "energy_above_that_mixture_meV_per_atom": 71}, "notes_on_the_results": {"notes": ["Another structure of this formula, one built by analogy with a form of Ti₂TcZn, in space group Fm-3m, lies 51 meV per atom above the crystal.", "No lower state came from starting with parallel spins."]}, "run_times": {"relaxation_and_ground_state": ["The learned potential PET-MAD, first guess at the structure, which DFT may not use (4 atoms): 11 s on 4 vCPUs (AMD EPYC).", "r²SCAN single point, 4 runs (4 atoms): from 3 s (504 k-points, light settings) to 12 s (504 k-points, spin-polarised, light settings) on 4 vCPUs (Intel Xeon), summing to 26 s.", "r²SCAN relaxation (4 atoms, 576 k-points, 5 steps): 10 s on 4 vCPUs (Intel Xeon).", "r²SCAN relaxation (4 atoms, 3,564 k-points, 6 steps): 6 s on 16 vCPUs (AMD EPYC).", "r²SCAN single point with band energies (4 atoms, 784 k-points, bands at 333 k-points): 10 s on 4 vCPUs (Intel Xeon).", "Together these used 5.4 vCPU-minutes."]}}